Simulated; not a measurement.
{"material": "amorphous Ta₀.₆La₀.₄O₂.₁ on Si₃Ge", "family": "amorphous insulators on silicon, germanium and other cubic channels", "design": {"channel": "Si3Ge", "host": "Ta", "guest": "La", "share": 0.4, "nitrogen": 0}, "what": "one periodic stack of amorphous Ta₀.₆La₀.₄O₂.₁ and Si₃Ge(001), with two interfaces", "formula": "La14Ta20Ge24O87Si64", "method": "A stack is periodic, with two abrupt interfaces on Si₃Ge(001), and has no native oxide, interlayer, hydrogen or fixed charge. The insulator has just enough extra anions to take the electrons of the faces' cut bonds. The channel is an unstrained, ordered cell of eight atoms, and not a random alloy. The insulator was melted and quenched between the faces by the learned potential PET-MAD, with every mass set to 25 u, under restraints that keep the channel whole, its back bonds free of anions, the anions apart and the film unpolarised. Then r²SCAN relaxed it for up to about eight steps at one k-point, with the channel's inner planes held, and lined up the two sides by the potentials at their atoms. The insulator's edges are medians over 6 cells of the glass alone, which PET-MAD quenched and r²SCAN relaxed. They are from PBE0 with 1/ε∞ of exact exchange, in one snapshot of PET-MAD's zero-point and 300 K vibrations. The channel's edges are HSE06's at r²SCAN's lattice, with the valence edge raised as spin–orbit coupling raises r²SCAN's. The code is our DFT code, but for the channel's lattice and spin–orbit shift and the glass's ε∞, which are VASP's.", "check_against_measurements": {"summary": "This method failed its check, against internal photoemission from one group on 12 channels and photoemission from seven groups on silicon. Between channels, a change in the insulator's conduction edge over the channel's valence edge was 0.68 eV off (root mean square), where 0.5 was allowed and predicting no change gives 0.70. A change of insulator was 0.69 eV off for electrons, against 0.64, and 0.87 for holes, against 0.92. Without silica, both were about twice as far off as predicting no change. Against internal photoemission, the conduction edges of insulators other than silica lay 0.5 eV too low on silicon, on average, and 0.5 eV too high on germanium. Barriers for holes were 0.7 eV too high on average, and Al₂O₃'s and HfO₂'s on silicon 0.9 to 2.3 eV too high. Nine of the alloy channels weren't compared, SiGe among them. The channel's gap, which the barrier for electrons subtracts, is unchecked, as are the density, the permittivity and the bonds.", "properties": {}}, "caveats": ["The potential feels no long-range field, and it sets where the ions near the interface end up, and so the interface's dipole. Melting eight pairs again in r²SCAN moved their mean barriers by up to 0.7 eV, and the standard errors leave that out.", "A stack has a gap if r²SCAN gives it over 0.3 eV at its one k-point. The others are averaged in, and the mean is unsound if they are the majority.", "By our own rule, a cell is partly crystallised if its cations' strongest Bragg peak is over half a perfect crystal's. Glassy ones have 0.15 to 0.4 of it, and some lie between.", "The hybrid's gaps of these glasses can miss those of real films by about 2 eV either way. Silica's is 9.9 eV against a measured 8.9 (Afanas'ev and Stesmans, 2000)."], "against_photoemission": "This very pair wasn't compared. In the check's Ta₂O₅ on Si, the barrier for holes is 0.53 eV above one group's measured value. This design may miss by another amount.", "this_stack": {"electron_barrier_ev": 1.603, "hole_barrier_ev": 3.348, "r2scan_gap_at_one_k_point_ev": 1.192}, "mean_of_all_stacks": {"electron_barrier_ev": 1.637, "hole_barrier_ev": 3.313, "percent_with_a_gap": 100.0}, "partly_crystallised": false, "strongest_bragg_peak_of_the_cations": 0.251, "mean_atom_of_the_channel_faces": {"bonds_to_insulator_anions": 2.0, "bonds_to_insulator_cations": 0.0, "bonds_along_the_face": 0.0, "share_with_under_four_bonds": 0.0}, "largest_force_left_ev_angstrom": 0.057, "quench_ps": 13.8, "structure_from_learned_potential": {"lattice_angstrom": [[10.99, 0.0, 0.0], [0.0, 10.99, 0.0], [0.0, 0.0, 31.862]], "sites_fractional": [["Si", 0.0268, 0.0131, 0.4276], ["Si", 0.2197, 0.2268, 0.4315], ["Si", 0.9704, 0.5052, 0.4294], ["Si", 0.2883, 0.7687, 0.4346], ["Si", 0.4638, 0.0033, 0.4348], ["Si", 0.7809, 0.2858, 0.4368], ["Si", 0.5112, 0.5362, 0.43], ["Si", 0.7227, 0.73, 0.427], ["Ge", 0.1185, 0.3821, 0.3922], ["Si", 0.3637, 0.1292, 0.3866], ["Ge", 0.132, 0.8642, 0.389], ["Si", 0.3804, 0.6377, 0.3853], ["Ge", 0.6182, 0.3716, 0.3936], ["Si", 0.8773, 0.1326, 0.3924], ["Ge", 0.6148, 0.8896, 0.393], ["Si", 0.8647, 0.6303, 0.3833], ["Si", 0.9997, 0.253, 0.3462], ["Ge", 0.2491, 0.9973, 0.3434], ["Si", 1.0, 0.7495, 0.3444], ["Ge", 0.2504, 0.5023, 0.3464], ["Si", 0.4978, 0.2488, 0.3463], ["Ge", 0.7513, 0.0051, 0.3477], ["Si", 0.5058, 0.7588, 0.3442], ["Ge", 0.7428, 0.4943, 0.3442], ["Si", 0.1236, 0.1264, 0.3018], ["Si", 0.3764, 0.3736, 0.3018], ["Si", 0.1236, 0.6264, 0.3018], ["Si", 0.3764, 0.8736, 0.3018], ["Si", 0.6236, 0.1264, 0.3018], ["Si", 0.8764, 0.3736, 0.3018], ["Si", 0.6236, 0.6264, 0.3018], ["Si", 0.8764, 0.8736, 0.3018], ["Si", 0.9986, 0.0014, 0.2596], ["Si", 0.2514, 0.2486, 0.2596], ["Si", 0.9986, 0.5014, 0.2596], ["Si", 0.2514, 0.7486, 0.2596], ["Si", 0.4986, 0.0014, 0.2596], ["Si", 0.7514, 0.2486, 0.2596], ["Si", 0.4986, 0.5014, 0.2596], ["Si", 0.7514, 0.7486, 0.2596], ["Ge", 0.1236, 0.3736, 0.2165], ["Si", 0.3764, 0.1264, 0.2165], ["Ge", 0.1236, 0.8736, 0.2165], ["Si", 0.3764, 0.6264, 0.2165], ["Ge", 0.6236, 0.3736, 0.2165], ["Si", 0.8764, 0.1264, 0.2165], ["Ge", 0.6236, 0.8736, 0.2165], ["Si", 0.8764, 0.6264, 0.2165], ["Si", 0.9986, 0.2486, 0.1725], ["Ge", 0.2514, 0.0014, 0.1725], ["Si", 0.9986, 0.7486, 0.1725], ["Ge", 0.2514, 0.5014, 0.1725], ["Si", 0.4986, 0.2486, 0.1725], ["Ge", 0.7514, 0.0014, 0.1725], ["Si", 0.4986, 0.7486, 0.1725], ["Ge", 0.7514, 0.5014, 0.1725], ["Si", 0.1236, 0.1264, 0.1294], ["Si", 0.3764, 0.3736, 0.1294], ["Si", 0.1236, 0.6264, 0.1294], ["Si", 0.3764, 0.8736, 0.1294], ["Si", 0.6236, 0.1264, 0.1294], ["Si", 0.8764, 0.3736, 0.1294], ["Si", 0.6236, 0.6264, 0.1294], ["Si", 0.8764, 0.8736, 0.1294], ["Si", 0.0037, 0.9942, 0.087], ["Si", 0.2582, 0.2416, 0.0869], ["Si", 0.0033, 0.4957, 0.0866], ["Si", 0.2546, 0.7438, 0.0863], ["Si", 0.5061, 0.9958, 0.0882], ["Si", 0.7457, 0.2526, 0.0864], ["Si", 0.4992, 0.5018, 0.0845], ["Si", 0.7533, 0.7474, 0.0852], ["Ge", 0.1255, 0.3562, 0.0443], ["Si", 0.3914, 0.121, 0.0449], ["Ge", 0.128, 0.8647, 0.0421], ["Si", 0.3787, 0.6258, 0.0398], ["Ge", 0.6162, 0.3732, 0.0382], ["Si", 0.8743, 0.1202, 0.0486], ["Ge", 0.6208, 0.8682, 0.0418], ["Si", 0.8846, 0.6256, 0.0429], ["Si", 0.9842, 0.2408, 0.0029], ["Ge", 0.283, 0.9769, 0.0024], ["Si", 0.027, 0.7205, 0.9972], ["Ge", 0.2363, 0.4945, 0.9996], ["Si", 0.5152, 0.2213, 0.9943], ["Ge", 0.7379, 0.0202, 0.0], ["Si", 0.4868, 0.764, 0.9953], ["Ge", 0.7815, 0.4794, 0.998], ["O", 0.7679, 0.064, 0.5555], ["O", 0.1433, 0.3027, 0.6526], ["O", 0.3604, 0.6394, 0.6406], ["Ta", 0.9585, 0.7643, 0.4862], ["O", 0.4663, 0.6807, 0.5423], ["O", 0.6854, 0.9584, 0.8306], ["O", 0.2165, 0.6428, 0.5655], ["Ta", 0.3531, 0.4592, 0.9005], ["O", 0.4395, 0.2354, 0.952], ["Ta", 0.7479, 0.2248, 0.5444], ["O", 0.3746, 0.4399, 0.5498], ["O", 0.0307, 0.4203, 0.8092], ["La", 0.2508, 0.4805, 0.7949], ["La", 0.8037, 0.2449, 0.9234], ["O", 0.2442, 0.4225, 0.9492], ["O", 0.8102, 0.2481, 0.6557], ["O", 0.8798, 0.5269, 0.7655], ["La", 0.3751, 0.0925, 0.9014], ["O", 0.3082, 0.1543, 0.7293], ["Ta", 0.161, 0.2637, 0.7066], ["O", 0.1207, 0.1191, 0.4429], ["O", 0.1311, 0.9589, 0.7896], ["O", 0.8864, 0.8852, 0.6751], ["La", 0.489, 0.4373, 0.6143], ["O", 0.5699, 0.0179, 0.9062], ["Ta", 0.737, 0.624, 0.6421], ["O", 0.0734, 0.8433, 0.719], ["O", 0.7545, 0.7986, 0.8955], ["O", 0.0043, 0.6024, 0.4679], ["O", 0.2814, 0.3785, 0.7263], ["O", 0.4321, 0.3207, 0.8621], ["Ta", 0.9043, 0.3336, 0.7756], ["O", 0.2323, 0.0377, 0.9546], ["La", 0.6655, 0.5218, 0.7456], ["O", 0.8353, 0.1736, 0.7418], ["O", 0.9559, 0.7798, 0.5412], ["O", 0.3668, 0.5534, 0.8483], ["O", 0.0985, 0.5704, 0.648], ["O", 0.6827, 0.267, 0.8654], ["O", 0.0004, 0.1652, 0.9601], ["O", 0.1879, 0.2255, 0.7958], ["O", 0.7942, 0.7649, 0.4715], ["O", 0.2609, 0.6919, 0.4772], ["O", 0.7379, 0.3469, 0.7871], ["O", 0.9924, 0.9261, 0.4684], ["O", 0.9496, 0.2059, 0.8127], ["Ta", 0.7001, 0.8756, 0.6925], ["La", 0.0314, 0.5433, 0.9131], ["O", 0.2003, 0.3881, 0.8664], ["O", 0.6461, 0.1528, 0.9837], ["O", 0.8006, 0.0076, 0.9481], ["Ta", 0.9671, 0.6188, 0.8148], ["O", 0.108, 0.6362, 0.8505], ["La", 0.9464, 0.3829, 0.6308], ["O", 0.3895, 0.8675, 0.9797], ["O", 0.6749, 0.5166, 0.6027], ["O", 0.7904, 0.5033, 0.9426], ["O", 0.873, 0.5797, 0.8607], ["O", 0.873, 0.3144, 0.5656], ["O", 0.2803, 0.7125, 0.7136], ["O", 0.5002, 0.6689, 0.7525], ["La", 0.4634, 0.2898, 0.4991], ["Ta", 0.1991, 0.8034, 0.759], ["O", 0.109, 0.5978, 0.9858], ["O", 0.0131, 0.3364, 0.7257], ["Ta", 0.0838, 0.2672, 0.8521], ["O", 0.4638, 0.7864, 0.864], ["O", 0.8276, 0.5043, 0.6762], ["O", 0.9159, 0.7713, 0.7974], ["O", 0.1521, 0.8338, 0.639], ["La", 0.9664, 0.6532, 0.7074], ["O", 0.9715, 0.3323, 0.8908], ["Ta", 0.2035, 0.6762, 0.6229], ["O", 0.5012, 0.4794, 0.923], ["O", 0.7076, 0.9153, 0.7488], ["O", 0.3858, 0.0527, 0.8206], ["O", 0.9936, 0.7704, 0.9512], ["O", 0.5947, 0.2791, 0.5614], ["O", 0.1475, 0.1291, 0.8759], ["O", 0.373, 0.8873, 0.4461], ["O", 0.8765, 0.3979, 0.4458], ["La", 0.6524, 0.6183, 0.9002], ["O", 0.2759, 0.278, 0.4739], ["O", 0.4274, 0.2947, 0.6636], ["O", 0.6252, 0.6262, 0.4416], ["O", 0.6275, 0.3375, 0.7052], ["O", 0.5573, 0.5755, 0.6766], ["Ta", 0.7217, 0.9582, 0.8905], ["O", 0.8813, 0.6754, 0.6189], ["Ta", 0.3022, 0.7339, 0.8684], ["Ta", 0.7191, 0.186, 0.6991], ["O", 0.4408, 0.5036, 0.4737], ["O", 0.614, 0.5112, 0.8319], ["O", 0.0946, 0.0925, 0.6987], ["O", 0.4882, 0.3562, 0.7744], ["O", 0.501, 0.0902, 0.4726], ["O", 0.2216, 0.8728, 0.885], ["Ta", 0.3468, 0.5943, 0.5233], ["O", 0.1084, 0.64, 0.7657], ["O", 0.7311, 0.248, 0.4839], ["O", 0.8758, 0.0373, 0.8736], ["O", 0.6793, 0.7937, 0.6333], ["O", 0.5528, 0.1314, 0.7252], ["Ta", 0.4544, 0.2694, 0.72], ["O", 0.5214, 0.8478, 0.6925], ["O", 0.2892, 0.7449, 0.8064], ["O", 0.331, 0.9222, 0.7518], ["O", 0.5683, 0.7053, 0.9602], ["O", 0.7037, 0.0345, 0.6676], ["O", 0.9967, 0.0148, 0.6174], ["La", 0.0465, 0.9757, 0.9228], ["Ta", 0.5768, 0.351, 0.8306], ["Ta", 0.2616, 0.0711, 0.7825], ["O", 0.75, 0.7042, 0.7048], ["La", 0.8358, 0.8922, 0.5939], ["O", 0.888, 0.3495, 0.9886], ["Ta", 0.0455, 0.9545, 0.6681], ["La", 0.5139, 0.8737, 0.7973], ["O", 0.2774, 0.6242, 0.9146], ["Ta", 0.4475, 0.6975, 0.6977], ["La", 0.871, 0.9884, 0.7972]]}, "structure_after_r2scan": {"lattice_angstrom": [[10.99, 0.0, 0.0], [0.0, 10.99, 0.0], [0.0, 0.0, 31.862]], "sites_fractional": [["Si", 0.0274, 0.0148, 0.4282], ["Si", 0.2178, 0.2275, 0.4309], ["Si", 0.9682, 0.5065, 0.4289], ["Si", 0.2898, 0.7686, 0.4351], ["Si", 0.463, 0.0021, 0.4342], ["Si", 0.7805, 0.2881, 0.4351], ["Si", 0.5119, 0.5348, 0.4308], ["Si", 0.7201, 0.7289, 0.4265], ["Ge", 0.1176, 0.3842, 0.3925], ["Si", 0.3622, 0.1289, 0.3867], ["Ge", 0.1311, 0.8645, 0.3899], ["Si", 0.3809, 0.6369, 0.3862], ["Ge", 0.6165, 0.3716, 0.3936], ["Si", 0.8776, 0.133, 0.3927], ["Ge", 0.6144, 0.8895, 0.3931], ["Si", 0.8631, 0.6308, 0.3829], ["Si", 0.9998, 0.2533, 0.3462], ["Ge", 0.2489, 0.9966, 0.3433], ["Si", 1.0, 0.75, 0.3443], ["Ge", 0.251, 0.5027, 0.3463], ["Si", 0.4965, 0.2476, 0.346], ["Ge", 0.7519, 0.0052, 0.3474], ["Si", 0.5052, 0.7578, 0.3443], ["Ge", 0.7418, 0.4939, 0.3438], ["Si", 0.1236, 0.1264, 0.3018], ["Si", 0.3764, 0.3736, 0.3018], ["Si", 0.1236, 0.6264, 0.3018], ["Si", 0.3764, 0.8736, 0.3018], ["Si", 0.6236, 0.1264, 0.3018], ["Si", 0.8764, 0.3736, 0.3018], ["Si", 0.6236, 0.6264, 0.3018], ["Si", 0.8764, 0.8736, 0.3018], ["Si", 0.9986, 0.0014, 0.2596], ["Si", 0.2514, 0.2486, 0.2596], ["Si", 0.9986, 0.5014, 0.2596], ["Si", 0.2514, 0.7486, 0.2596], ["Si", 0.4986, 0.0014, 0.2596], ["Si", 0.7514, 0.2486, 0.2596], ["Si", 0.4986, 0.5014, 0.2596], ["Si", 0.7514, 0.7486, 0.2596], ["Ge", 0.1236, 0.3736, 0.2165], ["Si", 0.3764, 0.1264, 0.2165], ["Ge", 0.1236, 0.8736, 0.2165], ["Si", 0.3764, 0.6264, 0.2165], ["Ge", 0.6236, 0.3736, 0.2165], ["Si", 0.8764, 0.1264, 0.2165], ["Ge", 0.6236, 0.8736, 0.2165], ["Si", 0.8764, 0.6264, 0.2165], ["Si", 0.9986, 0.2486, 0.1725], ["Ge", 0.2514, 0.0014, 0.1725], ["Si", 0.9986, 0.7486, 0.1725], ["Ge", 0.2514, 0.5014, 0.1725], ["Si", 0.4986, 0.2486, 0.1725], ["Ge", 0.7514, 0.0014, 0.1725], ["Si", 0.4986, 0.7486, 0.1725], ["Ge", 0.7514, 0.5014, 0.1725], ["Si", 0.1236, 0.1264, 0.1294], ["Si", 0.3764, 0.3736, 0.1294], ["Si", 0.1236, 0.6264, 0.1294], ["Si", 0.3764, 0.8736, 0.1294], ["Si", 0.6236, 0.1264, 0.1294], ["Si", 0.8764, 0.3736, 0.1294], ["Si", 0.6236, 0.6264, 0.1294], ["Si", 0.8764, 0.8736, 0.1294], ["Si", 0.0036, 0.9941, 0.0878], ["Si", 0.257, 0.2433, 0.0871], ["Si", 0.0036, 0.4964, 0.0866], ["Si", 0.2537, 0.7446, 0.0868], ["Si", 0.5058, 0.997, 0.0885], ["Si", 0.744, 0.2531, 0.0866], ["Si", 0.4979, 0.5031, 0.0849], ["Si", 0.7523, 0.7495, 0.0858], ["Ge", 0.1278, 0.3598, 0.0436], ["Si", 0.3894, 0.1223, 0.0458], ["Ge", 0.1268, 0.8667, 0.0431], ["Si", 0.3804, 0.6309, 0.0403], ["Ge", 0.6121, 0.3746, 0.0383], ["Si", 0.8751, 0.1202, 0.05], ["Ge", 0.6238, 0.8728, 0.042], ["Si", 0.884, 0.6295, 0.0441], ["Si", 0.9816, 0.2445, 0.0053], ["Ge", 0.2819, 0.9776, 0.0045], ["Si", 0.0251, 0.7246, 0.9987], ["Ge", 0.2382, 0.5031, 0.0008], ["Si", 0.512, 0.2189, 0.9948], ["Ge", 0.7397, 0.0254, 0.0006], ["Si", 0.4889, 0.77, 0.9963], ["Ge", 0.7803, 0.4816, 0.0019], ["O", 0.7713, 0.0854, 0.5572], ["O", 0.1339, 0.3269, 0.6499], ["O", 0.36, 0.663, 0.64], ["Ta", 0.9546, 0.7651, 0.4855], ["O", 0.4681, 0.651, 0.5514], ["O", 0.6837, 0.9723, 0.8293], ["O", 0.2152, 0.6465, 0.5648], ["Ta", 0.3536, 0.4851, 0.8993], ["O", 0.435, 0.226, 0.9526], ["Ta", 0.7519, 0.2439, 0.5425], ["O", 0.3594, 0.4323, 0.5492], ["O", 0.0316, 0.4455, 0.8102], ["La", 0.2592, 0.4922, 0.7957], ["La", 0.8013, 0.2642, 0.9241], ["O", 0.2512, 0.4408, 0.9491], ["O", 0.8089, 0.2787, 0.654], ["O", 0.8841, 0.5559, 0.7664], ["La", 0.369, 0.0709, 0.9031], ["O", 0.3107, 0.1902, 0.7277], ["Ta", 0.1589, 0.2912, 0.7038], ["O", 0.1215, 0.1191, 0.4446], ["O", 0.135, 0.9899, 0.7875], ["O", 0.8867, 0.9326, 0.6729], ["La", 0.5049, 0.4715, 0.6073], ["O", 0.5804, 0.0542, 0.9051], ["Ta", 0.748, 0.6563, 0.6419], ["O", 0.0693, 0.8698, 0.7191], ["O", 0.7392, 0.8126, 0.8957], ["O", 0.004, 0.6042, 0.4674], ["O", 0.277, 0.4094, 0.724], ["O", 0.4301, 0.3684, 0.8545], ["Ta", 0.9064, 0.3623, 0.7761], ["O", 0.2243, 0.037, 0.9574], ["La", 0.6722, 0.557, 0.7417], ["O", 0.8319, 0.2087, 0.7413], ["O", 0.9498, 0.7793, 0.5406], ["O", 0.3631, 0.5908, 0.8484], ["O", 0.1039, 0.5821, 0.6492], ["O", 0.6817, 0.337, 0.8701], ["O", 0.998, 0.1763, 0.9611], ["O", 0.1944, 0.2542, 0.7979], ["O", 0.7912, 0.7685, 0.4708], ["O", 0.2681, 0.692, 0.4784], ["O", 0.7366, 0.379, 0.7876], ["O", 0.9921, 0.9274, 0.4691], ["O", 0.9505, 0.232, 0.8128], ["Ta", 0.7033, 0.911, 0.6897], ["La", 0.0449, 0.5583, 0.9124], ["O", 0.1976, 0.4139, 0.868], ["O", 0.6469, 0.1568, 0.9857], ["O", 0.8016, 0.0112, 0.9487], ["Ta", 0.9725, 0.6464, 0.8151], ["O", 0.1149, 0.664, 0.8504], ["La", 0.94, 0.4119, 0.6264], ["O", 0.3929, 0.8751, 0.9799], ["O", 0.7033, 0.5418, 0.6018], ["O", 0.7907, 0.5004, 0.9462], ["O", 0.8836, 0.6024, 0.8622], ["O", 0.8779, 0.3357, 0.5614], ["O", 0.2833, 0.7451, 0.7124], ["O", 0.504, 0.6978, 0.7486], ["La", 0.46, 0.2818, 0.4992], ["Ta", 0.2016, 0.8321, 0.7574], ["O", 0.108, 0.6025, 0.9875], ["O", 0.0162, 0.3621, 0.7269], ["Ta", 0.0862, 0.2862, 0.8531], ["O", 0.4397, 0.8413, 0.8684], ["O", 0.829, 0.5333, 0.678], ["O", 0.9197, 0.8011, 0.8017], ["O", 0.1481, 0.845, 0.6391], ["La", 0.9787, 0.6723, 0.7059], ["O", 0.9733, 0.349, 0.8923], ["Ta", 0.2017, 0.6897, 0.6217], ["O", 0.4995, 0.4982, 0.9236], ["O", 0.711, 0.9507, 0.7458], ["O", 0.3839, 0.0757, 0.8203], ["O", 0.992, 0.7752, 0.9526], ["O", 0.6012, 0.3037, 0.5602], ["O", 0.1476, 0.1507, 0.8785], ["O", 0.3726, 0.8877, 0.4474], ["O", 0.875, 0.4001, 0.4464], ["La", 0.6681, 0.6213, 0.9036], ["O", 0.2757, 0.2806, 0.473], ["O", 0.4313, 0.3459, 0.6612], ["O", 0.6249, 0.6256, 0.4432], ["O", 0.6306, 0.3743, 0.7038], ["O", 0.5692, 0.6137, 0.6715], ["Ta", 0.7205, 0.9745, 0.8892], ["O", 0.9005, 0.7065, 0.6241], ["Ta", 0.2888, 0.7592, 0.868], ["Ta", 0.7162, 0.2202, 0.6981], ["O", 0.4448, 0.5005, 0.4753], ["O", 0.6121, 0.5594, 0.8294], ["O", 0.1011, 0.1176, 0.698], ["O", 0.4869, 0.4046, 0.7701], ["O", 0.5008, 0.0873, 0.4728], ["O", 0.1987, 0.892, 0.8859], ["Ta", 0.3449, 0.5866, 0.5242], ["O", 0.113, 0.6695, 0.7665], ["O", 0.7288, 0.2506, 0.4823], ["O", 0.8711, 0.0578, 0.8732], ["O", 0.6928, 0.8249, 0.6303], ["O", 0.5496, 0.1724, 0.7232], ["Ta", 0.4529, 0.3125, 0.7174], ["O", 0.5251, 0.8756, 0.6879], ["O", 0.2933, 0.7827, 0.8058], ["O", 0.3346, 0.9531, 0.7496], ["O", 0.5726, 0.7122, 0.9614], ["O", 0.6928, 0.0701, 0.6667], ["O", 0.0171, 0.0359, 0.6142], ["La", 0.0358, 0.9881, 0.9249], ["Ta", 0.5837, 0.3977, 0.8278], ["Ta", 0.2663, 0.1005, 0.78], ["O", 0.7623, 0.7406, 0.7032], ["La", 0.8533, 0.9171, 0.5913], ["O", 0.8795, 0.3487, 0.9936], ["Ta", 0.051, 0.9797, 0.6668], ["La", 0.5041, 0.8934, 0.7986], ["O", 0.2732, 0.6475, 0.915], ["Ta", 0.4502, 0.7272, 0.6938], ["La", 0.8696, 0.0138, 0.7957]]}, "definitions": "The barrier for holes is the channel's valence edge less the insulator's, and that for electrons is the insulator's conduction edge less the channel's. By our own rule, the glass's valence edge passes over one filled level for every 20 anions, which in oxides usually puts it 0.2 to 0.7 eV under the highest, and with nitrogen can put it further. Its conduction edge passes over up to as many empty levels that are spread over fewer than ten atoms.", "run_times": ["r²SCAN and HSE06 on the channel's crystal in our DFT code (8 atoms): 120 s on 16 vCPUs (Intel Xeon).", "melt, quench and vibrations of the glass with PET-MAD, 6 runs (93 atoms): 1,301 to 1,402 s each on 4 vCPUs (AMD EPYC).", "r²SCAN relaxation of the glass in our DFT code, 6 runs (93 atoms): 274 to 782 s each on 16 vCPUs (AMD EPYC, Intel Xeon).", "levels of the glass in our DFT code, once with HSE06 and twice with dielectric-dependent PBE0, 6 runs (93 atoms): 253 to 1,895 s each on 16 vCPUs (AMD EPYC, Intel Xeon).", "melt and quench of the insulator on the channel with PET-MAD, 10 runs (209 atoms): 513 to 1,065 s each on 16 vCPUs (AMD EPYC, Intel Xeon).", "r²SCAN relaxation of the stack in our DFT code, 10 runs (209 atoms): 185 to 395 s each on 16 vCPUs (AMD EPYC, Intel Xeon)."]}